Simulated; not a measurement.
{"formula": "TaAsO4", "space_group": "Pnna", "property": "spin–orbit splittings at the band edges", "method": {"name": "r²SCAN with spin–orbit coupling", "program": "dft", "known_error": "In our tests on 11 semiconductors with no atom heavier than tellurium, r²SCAN's split-off energies were typically 5% under the measured ones (in Carrier and Wei, arXiv:cond-mat/0403409), while its gaps are usually too narrow, and its spin splittings have had only one test against measurement (Sakano et al., arXiv:1205.3005)."}, "notes": ["The bands, and so the gap, were made self-consistent with spin–orbit coupling, with no atom moved.", "The crystal has an inversion, which with time reversal keeps every level twofold, so no band's spins are split.", "Coordinates of k are in the reciprocal axes of the conventional cell.", "The remaining notes are on the crystal's structure and ground state.", "In a wide-gap oxide of Ti, V, Nb, Ta, Mo or W, the gap in r²SCAN is typically 0 to 15% below the measured edge of absorption, by our tests."], "structure": {"cell": {"a": 5.454, "b": 11.711, "c": 5.003}, "sites": [["Ta", "4d", 0.1267, 0.25, 0.25], ["As", "4c", 0.25, 0, 0.6511], ["O", "8e", 0.088, 0.0899, 0.4153], ["O", "8e", 0.1463, 0.6999, 0.5077]], "relaxed_in": "r²SCAN", "starting_structure": "a calculated one from the Materials Project"}, "values": {"r²SCAN_gap_without_the_coupling_eV": 3.35, "r²SCAN_gap_with_the_coupling_eV": 3.31, "valence_top_at": "near k = (0, 0, 0.23)", "conduction_bottom_at": "near k = (0.5, 0.08, 0.5)", "valence_spin_splitting_meV": 0, "valence_spin_splitting_coefficient_α_eV_Å": 0, "conduction_spin_splitting_meV": 0, "conduction_spin_splitting_coefficient_α_eV_Å": 0}, "ground_state": {"method": "r²SCAN", "program": "dft", "energy_above_hull_meV_per_atom": 52, "magnetic_order": "none"}, "notes_on_the_results": {"notes": ["Without the coupling, neither edge is a threefold level that lies clear of the other bands, so no split-off energy is given.", "The remaining notes are on the crystal's structure and ground state.", "Another structure of this formula, one built by analogy with a form of BiTaO₄, in space group P-1, lies 28 meV per atom below the crystal."]}, "run_times": {"this_property": ["r²SCAN+SOC single point with band energies (24 atoms, 36 k-points, with a search for the band edges over many further k-points): 23 s on 16 vCPUs (AMD EPYC)."]}}